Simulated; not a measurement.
{"formula": "Ba2Zn3As2O2", "space_group": "I4/mmm", "property": "Bader charges", "method": {"name": "r²SCAN, with Bader's analysis of the density", "program": "our DFT code", "known_error": "In our tests on over 100 crystals, our DFT code's and VASP's mean charges of an element differed by 0.01 e in the median, and by about 0.3 e at most, in perchlorates, where our DFT code's match a calculation with all the electrons."}, "notes": ["Sites are numbered by element in the order of the structure's list, and are given only where an element's atoms differ by 0.05 e or more.", "A Bader charge is not an oxidation state: in a salt it's usually smaller, and in an alloy it also counts how the atoms share the space.", "Our own script averages the atoms' charges, and gives any maximum of the density on a bond between two like atoms of a non-metal or metalloid to those atoms.", "The remaining notes are on the crystal's structure and ground state.", "The gap of an oxide of Zn, Cd, In or tetravalent Sn in r²SCAN is often half the real one."], "structure": {"cell": {"a": 4.168, "c": 19.915}, "sites": [["Ba", "4e", 0, 0, 0.4113], ["Zn", "2a", 0, 0, 0], ["Zn", "4d", 0, 0.5, 0.25], ["As", "4e", 0, 0, 0.1753], ["O", "4c", 0, 0.5, 0]], "relaxed_in": "r²SCAN", "starting_structure": "a calculated one from the Materials Project"}, "values": {"mean_charges_e": {"Ba": 1.45, "Zn": 0.74, "As": -1.19, "O": -1.37}, "charges_of_unlike_sites_e": {"Zn1": 1.17, "Zn2": 0.52}, "mean_basin_volumes_Å3": {"Ba": 23.8, "Zn": 13.6, "As": 28.8, "O": 13.6}}, "ground_state": {"method": "r²SCAN", "program": "our DFT code", "energy_above_hull_meV_per_atom": 6, "magnetic_order": "none"}, "run_times": {"this_property": ["Our DFT code, r²SCAN single point with Bader charges (9 atoms, 243 k-points): 6 s on 4 vCPUs (AMD EPYC)."]}}